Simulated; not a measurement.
{"formula": "CrC6O6", "space_group": "Pnma", "property": "cell", "units": {"volume": "Å³ per atom", "a": "Å", "b": "Å", "c": "Å"}, "notes": ["A calculated cell leaves out zero-point and thermal expansion, unless its method names them.", "The starting structure is a calculated one from the Materials Project, with 52 atoms in the primitive cell.", "The ground states with a U are in PBE+U (U = 2.8 eV on Cr).", "A method without structure_from relaxed the crystal itself. Its time sums all of its runs on this crystal, with any search of magnetic orders. A method with structure_from starts from that ground state, whose runs its time leaves out, and so does one with relaxed_again_from, which then relaxes the crystal by its own method. Runs on elements and free atoms, which many crystals share, are mostly left out too. Machines differ, so like runs' times can differ severalfold. K-points are counted before symmetry."], "caution": "Some of these results are doubtful; see the notes after them.", "calculated": {"learned potentials": [{"method": "PET-OMATPES (a learned potential that was trained on r²SCAN), at its own relaxed structure and not DFT's", "program": "UPET 0.3.1; MACE 0.3.16; ASE 3.30", "calculation": "a look by learned potentials", "notes": ["If its parts are held together only weakly, the volume can be far off, since the energy then changes little with the gaps between them and no potential has dispersion."], "values": {"volume": 15.15}, "vCPU_hours": 0.64, "longest_run": "The learned potentials MACE-MPA-0, PET-MAD, PET-OMat and PET-OMATPES, relaxation in each (52 atoms): 2.0 min on 4 vCPUs (AMD EPYC)"}], "the local density approximation": [{"method": "LDA", "program": "our DFT code", "values": {"volume": 13.53, "a": 11.081, "b": 10.586, "c": 5.997}, "vCPU_hours": 0.75, "longest_run": "Our DFT code, LDA relaxation (52 atoms, 12 k-points, 9 steps): 56 s on 16 vCPUs (Intel Xeon)"}], "GGAs": [{"method": "BLYP", "program": "our DFT code", "caution": "Some of these results are doubtful; see the notes after them.", "values": {"volume": 52.55, "a": 18.226, "b": 15.785, "c": 9.499}, "vCPU_hours": 4.7, "longest_run": "Our DFT code, BLYP relaxation (52 atoms, 12 k-points, 22 steps): 7.1 min on 16 vCPUs (Intel Xeon)"}, {"method": "PBE", "program": "VASP 6.6.1", "caution": "Some of these results are doubtful; see the notes after them.", "values": {"volume": 19.58, "a": 12.67, "b": 11.768, "c": 6.829}}, {"method": "PBE", "program": "our DFT code", "caution": "Some of these results are doubtful; see the notes after them.", "values": {"volume": 19.68, "a": 12.712, "b": 11.827, "c": 6.806}, "vCPU_hours": 1.1, "longest_run": "Our DFT code, PBE relaxation (52 atoms, 54 k-points, 2 steps): 49 s on 16 vCPUs (Intel Xeon)"}, {"method": "PBEsol", "program": "our DFT code", "caution": "Some of these results are doubtful; see the notes after them.", "values": {"volume": 18.34, "a": 12.489, "b": 11.496, "c": 6.642}, "vCPU_hours": 1.1, "longest_run": "Our DFT code, PBEsol single point (52 atoms, 16 k-points, spin-polarised): 47 s on 16 vCPUs (Intel Xeon)"}, {"method": "PBEsol", "program": "VASP 6.6.1", "caution": "Some of these results are doubtful; see the notes after them.", "values": {"volume": 18.58, "a": 12.545, "b": 11.517, "c": 6.687}}, {"method": "revPBE", "program": "our DFT code", "caution": "Some of these results are doubtful; see the notes after them.", "values": {"volume": 26.24, "a": 14.012, "b": 12.984, "c": 7.499}, "vCPU_hours": 1.5, "longest_run": "Our DFT code, revPBE relaxation (52 atoms, 12 k-points, 21 steps): 72 s on 16 vCPUs (AMD EPYC)"}, {"method": "RPBE", "program": "our DFT code", "caution": "Some of these results are doubtful; see the notes after them.", "values": {"volume": 22.13, "a": 13.217, "b": 12.301, "c": 7.079}, "vCPU_hours": 1.6, "longest_run": "Our DFT code, RPBE single point with band energies (52 atoms, 8 k-points, bands at 46 k-points): 64 s on 16 vCPUs (Intel Xeon)"}], "GGAs with dispersion forces": [{"method": "BEEF-vdW", "program": "VASP 6.6.1", "values": {"volume": 16.29, "a": 11.885, "b": 11.176, "c": 6.378}}, {"method": "optB86b-vdW", "program": "VASP 6.6.1", "values": {"volume": 14.87, "a": 11.488, "b": 10.885, "c": 6.183}}, {"method": "optB88-vdW", "program": "VASP 6.6.1", "values": {"volume": 14.7, "a": 11.436, "b": 10.856, "c": 6.158}}, {"method": "PBE+D3", "program": "our DFT code", "caution": "Some of these results are doubtful; see the notes after them.", "values": {"volume": 15.55, "a": 11.674, "b": 11.035, "c": 6.276}, "vCPU_hours": 0.6, "longest_run": "Our DFT code, PBE+D3 relaxation (52 atoms, 54 k-points, 2 steps): 41 s on 16 vCPUs (Intel Xeon)"}, {"method": "rev-vdW-DF2", "program": "VASP 6.6.1", "values": {"volume": 15.08, "a": 11.542, "b": 10.935, "c": 6.215}}, {"method": "revPBE+D3", "program": "our DFT code", "caution": "Some of these results are doubtful; see the notes after them.", "values": {"volume": 15.59, "a": 11.674, "b": 11.061, "c": 6.277}, "vCPU_hours": 0.63, "longest_run": "Our DFT code, revPBE+D3 single point with band energies (52 atoms, 12 k-points, bands at 11 k-points): 29 s on 16 vCPUs (Intel Xeon)"}, {"method": "rVV10", "program": "VASP 6.6.1", "values": {"volume": 14.66, "a": 11.404, "b": 10.86, "c": 6.156}}, {"method": "vdW-DF-cx", "program": "VASP 6.6.1", "values": {"volume": 16.05, "a": 11.838, "b": 11.122, "c": 6.339}}, {"method": "vdW-DF2", "program": "VASP 6.6.1", "values": {"volume": 15.52, "a": 11.65, "b": 11.042, "c": 6.274}}, {"method": "vdW-DF3-opt2", "program": "VASP 6.6.1", "values": {"volume": 14.61, "a": 11.405, "b": 10.831, "c": 6.15}}], "meta-GGAs": [{"method": "LAK", "program": "VASP 6.6.1", "values": {"volume": 14.28, "a": 11.28, "b": 10.794, "c": 6.097}}, {"method": "MS2", "program": "VASP 6.6.1", "values": {"volume": 16.83, "a": 12.053, "b": 11.269, "c": 6.443}}, {"method": "revTPSS", "program": "VASP 6.6.1", "caution": "Some of these results are doubtful; see the notes after them.", "values": {"volume": 23.06, "a": 13.503, "b": 12.315, "c": 7.212}}, {"method": "r²SCAN", "program": "our DFT code", "values": {"volume": 15.49, "a": 11.619, "b": 11.035, "c": 6.284}, "vCPU_hours": 0.66, "longest_run": "Our DFT code, r²SCAN single point with band energies (52 atoms, 12 k-points, bands at 48 k-points): 34 s on 16 vCPUs (AMD EPYC)"}, {"method": "r²SCAN", "program": "VASP 6.6.1", "values": {"volume": 15.55, "a": 11.64, "b": 11.045, "c": 6.29}}, {"method": "r²SCAN+D3", "program": "our DFT code", "caution": "Some of these results are doubtful; see the notes after them.", "values": {"volume": 14.48, "a": 11.353, "b": 10.815, "c": 6.135}, "vCPU_hours": 0.97, "longest_run": "Our DFT code, r²SCAN+D3 single point with band energies (52 atoms, 16 k-points, bands at 48 k-points): 81 s on 16 vCPUs (AMD EPYC)"}, {"method": "r²SCAN+D4", "program": "our DFT code", "values": {"volume": 14.61, "a": 11.387, "b": 10.842, "c": 6.154}, "vCPU_hours": 0.67, "longest_run": "Our DFT code, r²SCAN+D4 single point (52 atoms, 12 k-points, spin-polarised): 54 s on 16 vCPUs (Intel Xeon)"}, {"method": "r²SCAN+rVV10", "program": "our DFT code", "values": {"volume": 14.22, "a": 11.274, "b": 10.76, "c": 6.097}, "vCPU_hours": 1.2, "longest_run": "Our DFT code, r²SCAN+rVV10 single point (52 atoms, 12 k-points, spin-polarised): 52 s on 16 vCPUs (Intel Xeon)"}, {"method": "SCAN", "program": "VASP 6.6.1", "values": {"volume": 15.06, "a": 11.512, "b": 10.942, "c": 6.215}}], "functionals with a Hubbard U": [{"method": "PBE+U", "program": "our DFT code", "caution": "Some of these results are doubtful; see the notes after them.", "values": {"volume": 19.81, "a": 12.733, "b": 11.861, "c": 6.82}, "vCPU_hours": 1.4, "longest_run": "Our DFT code, PBE+U relaxation (52 atoms, 12 k-points, 10 steps): 1.8 min on 16 vCPUs (Intel Xeon)"}], "hybrid functionals": [{"method": "B3LYP", "program": "our DFT code", "caution": "Some of these results are doubtful; see the notes after them.", "values": {"volume": 31.29, "a": 16.473, "b": 13.022, "c": 7.586}, "vCPU_hours": 4.1, "longest_run": "Our DFT code, B3LYP single point (52 atoms, 4 k-points, spin-polarised): 4.7 min on 16 vCPUs (AMD EPYC)"}, {"method": "HSE06", "program": "our DFT code", "caution": "Some of these results are doubtful; see the notes after them.", "values": {"volume": 19.03, "a": 12.594, "b": 11.667, "c": 6.734}, "vCPU_hours": 4.4, "longest_run": "Our DFT code, HSE06 single point (52 atoms, 4 k-points, spin-polarised): 6.7 min on 16 vCPUs (Intel Xeon)"}, {"method": "HSE06+D3", "program": "our DFT code", "caution": "Some of these results are doubtful; see the notes after them.", "values": {"volume": 15.1, "a": 11.561, "b": 10.923, "c": 6.217}, "vCPU_hours": 3.6, "longest_run": "Our DFT code, HSE06+D3 single point (52 atoms, 4 k-points, spin-polarised): 2.8 min on 16 vCPUs (Intel Xeon)"}, {"method": "HSEsol", "program": "our DFT code", "values": {"volume": 17.73, "a": 12.322, "b": 11.382, "c": 6.572}, "vCPU_hours": 17, "longest_run": "Our DFT code, HSEsol relaxation (52 atoms, 4 k-points, 12 steps): 43 min on 16 vCPUs (Intel Xeon)"}, {"method": "PBE0", "program": "our DFT code", "caution": "Some of these results are doubtful; see the notes after them.", "values": {"volume": 19.07, "a": 12.603, "b": 11.683, "c": 6.733}, "vCPU_hours": 3.1, "longest_run": "Our DFT code, PBE0 single point (52 atoms, 4 k-points, spin-polarised): 3.9 min on 16 vCPUs (AMD EPYC)"}, {"method": "r²SCAN0", "program": "our DFT code", "values": {"volume": 15.56, "a": 11.657, "b": 11.027, "c": 6.295}, "vCPU_hours": 3.1, "longest_run": "Our DFT code, r²SCAN0 single point (52 atoms, 4 k-points, spin-polarised): 3.8 min on 16 vCPUs (AMD EPYC)"}, {"method": "r²SCANh", "program": "our DFT code", "values": {"volume": 15.51, "a": 11.631, "b": 11.028, "c": 6.288}, "vCPU_hours": 3.2, "longest_run": "Our DFT code, r²SCANh single point (52 atoms, 4 k-points, spin-polarised): 3.4 min on 16 vCPUs (AMD EPYC)"}]}, "without_a_value": [{"methods": ["AM05 in VASP", "r²SCAN in ABINIT"], "why": "It gave no result. It was stopped before it finished."}, {"methods": ["r²SCAN-L in VASP"], "why": "Our set-up doesn't run it."}, {"methods": ["OFR2 in VASP"], "why": "Our set-up doesn't run it."}], "notes_on_the_results": {"notes_on_several_methods": [{"methods": ["BLYP", "revPBE", "RPBE", "revTPSS", "B3LYP"], "note": "Its relaxation moved far from the starting structure, so its bonding may differ from the real crystal's."}, {"methods": ["BLYP", "PBE", "PBEsol", "revPBE", "RPBE", "revTPSS", "PBE+U", "B3LYP", "HSE06", "PBE0"], "note": "Its layers, chains or molecules are all but unbound in this functional, so its volume probably depends on where the relaxation stopped."}, {"methods": ["PBE+D3", "revPBE+D3", "r²SCAN+D3", "HSE06+D3"], "note": "D3's coefficients change steeply with this crystal's size, which may have given it a false cell, energy, modulus or magnetic order."}]}}